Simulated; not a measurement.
{"formula": "InPuSn2Cl8", "space_group": "P-1", "property": "relaxed structure and formation energy", "method": {"name": "r²SCAN+rVV10", "program": "dft", "known_error": "On compounds of Pa to Cm in our tests, with or without rVV10, it missed over 50 measured formation enthalpies by 0.07 to 0.08 eV per atom and 147 volumes by 2.2% on average."}, "notes": ["A learned potential took the relaxation's first steps, and DFT finished it. No distortion of lower symmetry was looked for, except any that an order of spins or orbitals brings, so the crystal may be unstable against one.", "The values with spin–orbit coupling rest on a further run, with no atom moved and the spins started along c. All the others leave it out. With Pa to Cm we haven't tested the coupling's effect on the formation energy against measurement, and it can differ much between functionals and between programs.", "The hull is built from a list of measured and predicted phases of these elements, in the same method. Most of those were relaxed by a learned potential and then loosely by DFT, which in a few left the potential's cell as it was.", "In our tests the cohesive energies of Th to Cm missed by up to 1 eV per atom.", "The density takes Pu's mass number as 244.", "A label such as Cl1 counts that element's sites, in the structure's order.", "Our list of phases has no other structure of this formula, so none was compared.", "A partly filled 5f shell has several states in r²SCAN, and a calculation can end in one that is up to 0.1 eV per atom above the lowest, with another gap and another ranking of the magnetic orders.", "The moments on plutonium are the spins alone, without the orbital moment, which opposes the spin and is usually as large or larger. The real moments on plutonium, and their order, may be quite different, or they may vanish. With five 5f electrons plutonium's real moment is about 1 μB at most, and with six it is zero, so a larger spin here doesn't mean a larger real moment.", "Plutonium has no stable isotope, so this crystal is radioactive.", "With spin–orbit coupling a gap in r²SCAN+rVV10 is usually too narrow, so it needn't be nearer the real one than the gap without.", "r²SCAN+rVV10 can choose the wrong magnetic order, or give one to a crystal that really has none."], "caution": "Some of these results are doubtful; see the notes after them.", "values": {"formation_energy_eV_per_atom": -1.55, "energy_above_hull_meV_per_atom": 79, "cohesive_energy_eV_per_atom": 3.53, "band_gap_eV": 1.07, "gap_is_direct": true, "least_direct_gap_eV": 1.07, "density_g_per_cm3": 4.03, "volume_Å3_per_atom": 30.18, "magnetic_order": "ferromagnetic", "kind_of_order_is_decided_in_this_method": false, "net_moment_μB_per_formula_unit": 5.0, "formation_energy_with_spin_orbit_eV_per_atom": -1.534, "band_gap_with_spin_orbit_eV": 0.89, "dimensions_of_bonding": 3, "is_polar": false, "nearest_neighbours_Å": {"Sn–Cl": 2.53, "Pu–Cl": 2.72, "In–Cl": 3.09}, "neighbours": {"In": "6 Cl (2 at 3.09, 2 at 3.10 and 2 at 3.16 Å)", "Pu": "6 Cl (2 at 2.72, 2 at 2.73 and 2 at 2.74 Å) [PuCl₆ octahedron, angles 81 to 99°]", "Sn": "6 Cl at 2.53 to 3.28 Å", "Cl1 and Cl2": "1 Pu at 2.72 to 2.73 Å, 1 Sn at 2.81 to 2.84 Å and 1 In at 3.09 to 3.16 Å", "Cl3": "2 Sn at 2.69 and 3.28 Å and 1 Pu at 2.74 Å", "Cl4": "2 Sn at 2.53 and 3.13 Å and 1 In at 3.10 Å"}, "lowest_mixture_of_other_formulas": [{"formula": "InCl3", "space_group": "C2/m", "share_of_atoms": 0.333, "formation_energy_eV_per_atom": -1.461, "structure_is_by_analogy": true}, {"formula": "PuCl3", "space_group": "P6_3/m", "share_of_atoms": 0.333, "formation_energy_eV_per_atom": -2.514, "structure_is_from": "the Materials Project"}, {"formula": "SnCl2", "space_group": "Pnma", "share_of_atoms": 0.25, "formation_energy_eV_per_atom": -1.218, "structure_is_from": "the Materials Project"}, {"formula": "Sn", "share_of_atoms": 0.083}], "energy_above_that_mixture_meV_per_atom": 79}, "structure": {"cell": {"a": 5.947, "b": 6.632, "c": 9.246, "alpha": 84.4, "beta": 86.32, "gamma": 90.47}, "sites": [["In", "1a", 0, 0, 0], ["Pu", "1b", 0, 0, 0.5], ["Sn", "2i", 0.5354, 0.5125, 0.2405], ["Cl", "2i", 0.2254, 0.8307, 0.2775], ["Cl", "2i", 0.2672, 0.87, 0.7186], ["Cl", "2i", 0.261, 0.3458, 0.4635], ["Cl", "2i", 0.2541, 0.3809, 0.0771]], "relaxed_in": "r²SCAN+rVV10", "before_relaxation": {"source": "a calculated one from the Alexandria database", "space_group": "P-1", "cell": {"a": 6.566, "b": 6.839, "c": 9.035, "alpha": 86.93, "beta": 87.85, "gamma": 88.55}, "sites": [["In", "1a", 0, 0, 0], ["Pu", "1b", 0, 0, 0.5], ["Sn", "2i", 0.4967, 0.4909, 0.2474], ["Cl", "2i", 0.222, 0.8243, 0.2823], ["Cl", "2i", 0.25, 0.8578, 0.7171], ["Cl", "2i", 0.2516, 0.3186, 0.4663], ["Cl", "2i", 0.2805, 0.3598, 0.0442]]}}, "notes_on_the_results": {"notes": ["The lowest orders that were compared lie within 1 meV per magnetic atom of each other, so in this method the crystal would order only below about 10 K, if at all, unless other pairs of spins couple more strongly.", "Through its 6 Cl, In shares edges with 2 Pu, and corners with 8 Sn. Through its 6 Cl, Pu shares edges with 2 In, and corners with 8 Sn. Through its 6 Cl, Sn shares edges with 2 Sn, and corners with 4 In and 4 Pu.", "The formation energy is relative to fcc In, distorted δ-Pu (not its usual form, antiferromagnetic in r²SCAN+rVV10, unlike the real metal), grey Sn and Cl₂ molecules.", "The magnetic order is undecided, since the lowest states are too close to rank with confidence.", "The band gap is direct, at the zone-boundary point k = (0.5, 0.5, 0.5). Both edges of the gap belong to the majority spin. The valence bands are as high at Γ, to within 0.01 eV. r²SCAN puts the filled 5f levels of plutonium too high and the empty ones too low, so the real gap may be much wider than r²SCAN's, as it was by 1.5 to 2 eV in our tests of three dioxides. Here k is in the reciprocal axes of the conventional cell."]}, "run_times": {"relaxation_and_ground_state": ["The learned potential PET-OMat, first guess at the structure, which DFT may not use (12 atoms): 11 s on 4 vCPUs (AMD EPYC).", "r²SCAN+rVV10 single point, 19 runs (spin-polarised): from 20 s (12 atoms, 24 k-points, light settings) to 91 s (24 atoms, 32 k-points, light settings) on 16 vCPUs (Intel Xeon), summing to 16 min.", "r²SCAN+rVV10 single point (12 atoms, 18 k-points, spin-polarised, light settings): 1.8 min on 4 vCPUs (Intel Xeon).", "r²SCAN+rVV10 relaxation, 4 runs (spin-polarised): from 2.8 min (12 atoms, 112 k-points, 2 steps) to 14 min (24 atoms, 56 k-points, 2 steps) on 16 vCPUs (Intel Xeon), summing to 35 min.", "r²SCAN+rVV10 single point with band energies, 4 runs (12 atoms, spin-polarised): from 69 s (18 k-points, bands at 18 k-points) to 3.5 min (112 k-points, bands at 53 k-points) on 16 vCPUs (Intel Xeon), summing to 8.8 min.", "r²SCAN+rVV10+SOC single point with band energies, 2 runs (12 atoms, 18 k-points): 7.8 min (bands at 18 k-points) and 19 min (with a search for the band edges over many further k-points) on 16 vCPUs (Intel Xeon).", "Together these used 23 vCPU-hours."]}}